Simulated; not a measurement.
{"formula": "BeSnAs2", "space_group": "I-42d", "property": "point defect", "of": {"defect": "interstitial H"}, "method": {"name": "DD-RSH-CAM supercell at one k-point, with the atoms held where r²SCAN left them after a search in PBEsol, and corrected for its size", "program": "VASP 6.6.1, with our DFT code for the band gap and the permittivities, our DFT code for the step to the valence-band top, and pydefect 0.10.1 for the correction", "known_error": "Hydrogen's levels were 0.13 eV from measured ones on average in eight semiconductors. Any check of this hybrid's levels against measurement, here or in the notes, used r²SCAN's step from the supercell's highest filled level to the valence-band top. None was repeated with the hybrid's own step, which is used here. That step is calculated in our DFT code, and is taken to be the same in VASP."}, "notes": ["Charges from +1 to −1 were calculated, in a supercell of 48 atoms whose images lie 10.5 Å apart. There, at one mean-value k-point, away from Γ, VASP relaxed ten defect structures with PBEsol, and then, with r²SCAN, the best at each charge that the defect held. A relaxation stops, often at its first step in the second functional, once it is predicted to gain under 4 meV more in the first or 8 meV in the second, and that gain is counted. One that runs out of steps may have up to 50 meV left. The size correction (after Kumagai and Oba) uses a static permittivity of 13.2 to 13.3 by axis.", "Only its likeliest places were calculated, so a lower one may have been missed. Only the nearest neighbours are listed, so longer bonds may be left out.", "The remaining notes are on the crystal's structure and ground state.", "With spin–orbit coupling a gap in r²SCAN is usually too narrow, so it needn't be nearer the real one than the gap without."], "values": {"host_band_gap_eV": 1.33, "stable_charges": [1, -1], "transition_levels": [{"charges": "+1/-1", "above_valence_band_eV": 0.86, "below_conduction_band_eV": 0.47}]}, "structure": {"cell": {"a": 5.613, "c": 11.295}, "sites": [["Be", "4a", 0, 0, 0], ["Sn", "4b", 0, 0, 0.5], ["As", "8d", 0.1974, 0.25, 0.125]], "relaxed_in": "r²SCAN", "starting_structure": "a calculated one from the Materials Project"}, "ground_state": {"method": "r²SCAN", "program": "our DFT code", "energy_above_hull_meV_per_atom": 0, "magnetic_order": "none"}, "notes_on_the_results": {"notes": ["VASP then ran DD-RSH-CAM on three of the defect's structures and on the perfect cell, with the atoms held. Those are the states that were stable in r²SCAN or might become so, and the hybrid hasn't tested any other charge. The valence-band top is the perfect cell's highest level, moved by DD-RSH-CAM's own step from its k-point to the true top, and the gap of 1.3 eV is DD-RSH-CAM's by our DFT code. These values leave out spin–orbit coupling, which narrows the ground state's gap by 0.11 eV. The step from the perfect cell's highest filled level to the valence-band top is 0.61 eV, by two DD-RSH-CAM runs in our DFT code on r²SCAN's structures: the perfect supercell at its one k-point, and the crystal's own cell on a k-mesh. Having only one k-point shifts that level, usually downwards through the exact exchange, and counting the step from it cancels that error. DD-RSH-CAM's share of exact exchange falls from 100% at short range to 9% at long range, which is the inverse of the crystal's electronic permittivity, and is half way between at 0.4 Å.", "As the Fermi level rises through the gap, the defect's charge goes from +1 to −1. (+1/−1) lies 0.86 eV above the valence-band top and 0.47 eV below the conduction-band bottom. It takes more than one electron at once (negative U), and there the charge 0 lies 0.38 eV higher.", "Counting from the valence-band top, the study from r²SCAN's energies, in HSE06's gap of 1.3 eV, has (+1/−1) at 0.83 eV. That puts (+1/−1) 0.50 eV below HSE06's conduction-band bottom.", "At a charge of +1, it has 1 As at 1.55 Å and 1 Be at 1.67 Å. At a charge of −1, it has 1 As at 1.56 Å.", "The remaining notes are on the crystal's structure and ground state.", "At its size, the gap in r²SCAN is typically 20 to 40% too narrow, by our tests, and can be under half the real one."]}, "run_times": {"this_property": ["Our DFT code, r²SCAN DFPT permittivity and Born charges with their ground state (8 atoms, 147 k-points, 8×8×8 k-mesh for the density and further k-points of its own for the field's response): 7.1 min on 4 vCPUs (Intel Xeon Platinum 8488C).", "Our DFT code, RPA@r²SCAN dielectric matrix at one q-point with its ground state (8 atoms, 4 k-points, 742 empty bands, 150 eV screening cutoff): 17 s on 16 vCPUs (AMD EPYC).", "Our DFT code, DD-RSH-CAM single point (8 atoms, 75 k-points): 29 s on 16 vCPUs (AMD EPYC).", "Our DFT code, DD-RSH-CAM's screened stand-in single point with band energies, 2 runs (8 atoms, 75 k-points, bands at 1 k-point): 35 to 43 s each on 16 vCPUs (AMD EPYC).", "Our DFT code, r²SCAN single point (8 atoms, 75 k-points): 9 s on 4 vCPUs (Intel Xeon Platinum 8375C).", "Our DFT code, HSE06 single point with band energies, 2 runs (8 atoms, 75 k-points, bands at 1 k-point): 29 s each on 16 vCPUs.", "Our DFT code, r²SCAN single point with band energies (8 atoms, 5×5×5 k-mesh, bands at 4 k-points): 6 s on 4 vCPUs (AMD EPYC).", "Our DFT code, r²SCAN DFPT Γ-point phonons, permittivity and Born charges with their ground state (8 atoms, 147 k-points, 8×8×8 k-mesh for the density and further k-points of its own for the field's response): 5.8 min on 4 vCPUs (Intel Xeon Platinum 8375C).", "pydefect, finite-size charge corrections, 12 runs: 2 to 3 s each on 4 vCPUs (AMD EPYC), summing to 29 s.", "Our DFT code, DD-RSH-CAM single point of the perfect supercell for the step to the valence-band top (48 atoms, 1 k-point): 22 s on 16 vCPUs (Intel Xeon).", "Our DFT code, DD-RSH-CAM single point with band edges for the step to the valence-band top (8 atoms, 125 k-points): 23 s on 16 vCPUs (Intel Xeon).", "Its runs, timed or not, include those on the perfect crystal, and the semilocal search for the defect's structures."]}}